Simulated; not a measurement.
{"formula": "KRu4O8", "space_group": "I4/m", "property": "relaxed structure and formation energy", "method": {"name": "r²SCAN", "program": "dft", "known_error": "On oxides and halides in our tests, it missed measured formation enthalpies by 0.07 eV per atom and volumes by 1% on average. Its competing phases and elements may have used one too. Put on one zero, their energies agreed within 0.13 meV per atom in nine of ten, but about one magnetic run in fifty ended in another state."}, "notes": ["A learned potential took the relaxation's first steps, and DFT finished it. No distortion of lower symmetry was looked for, except any that an order of spins or orbitals brings, so the crystal may be unstable against one.", "The hull is built from a list of measured and predicted phases of these elements, in the same method. Most of those were relaxed by a learned potential and then loosely by DFT, which in a few left the potential's cell as it was.", "In our tests the cohesive energies of 22 transition metals missed by 0.4 eV per atom on average, and a compound carries its elements' errors in proportion.", "The states at the Fermi level are averaged over about 0.1 eV.", "A label such as O1 counts that element's sites, in the structure's order.", "The formation energy is relative to bcc K, hcp Ru and O₂ molecules.", "Our list of phases has no other structure of this formula, so none was compared.", "Without a U, r²SCAN can turn an insulating oxide or halide with moments into a metal.", "The calculation leaves out spin–orbit coupling, which is strong on Ru, and can change or remove the moments, and with them the order and any gap.", "r²SCAN can give a metal moments that are too large, or that the real one lacks, and can choose the wrong order."], "caution": "Some of these results are doubtful; see the notes after them.", "structure": {"cell": {"a": 9.868, "c": 3.157}, "sites": [["K", "2a", 0, 0, 0], ["Ru", "8h", 0.1479, 0.331, 0], ["O", "8h", 0.0457, 0.6593, 0], ["O", "8h", 0.3017, 0.6497, 0]], "relaxed_in": "r²SCAN", "before_relaxation": {"source": "a measured one from the Crystallography Open Database", "space_group": "I4/m", "cell": {"a": 9.885, "c": 3.127}, "sites": [["K", "2a", 0, 0, 0], ["Ru", "8h", 0.1498, 0.3323, 0], ["O", "8h", 0.0458, 0.6578, 0], ["O", "8h", 0.3015, 0.6478, 0]]}}, "values": {"formation_energy_eV_per_atom": -1.258, "energy_above_hull_meV_per_atom": 0, "cohesive_energy_eV_per_atom": 5.01, "band_gap_eV": 0.0, "states_at_fermi_level_per_eV_per_atom": 0.3, "unenhanced_sommerfeld_coefficient_mJ_per_K2_per_mol_of_atoms": 0.72, "density_g_per_cm3": 6.17, "volume_Å3_per_atom": 11.82, "magnetic_order": "antiferromagnetic", "kind_of_order_is_decided_in_this_method": true, "net_moment_μB_per_formula_unit": 0.0, "dimensions_of_bonding": 3, "is_polar": false, "nearest_neighbours_Å": {"Ru–O": 1.91, "K–O": 2.92}, "neighbours": {"K": "12 O (8 at 2.92 and 4 at 3.39 Å) and 2 K at 3.16 Å", "Ru": "6 O at 1.91 to 2.05 Å [RuO₆ octahedron, angles 77 to 105°]", "O1": "3 Ru (1 at 1.91 and 2 at 2.00 Å) and 1 K at 3.39 Å", "O2": "3 Ru (1 at 2.02 and 2 at 2.05 Å) and 2 K at 2.92 Å"}, "shortest_distances_of_other_pairs_Å": {"Ru–Ru": 3.02, "K–Ru": 3.58}, "lowest_mixture_of_other_formulas": [{"formula": "RuO2", "space_group": "P4_2/mnm", "share_of_atoms": 0.519, "formation_energy_eV_per_atom": -1.193, "structure_is_from": "the Materials Project"}, {"formula": "K2Ru3O7", "space_group": "Pnma", "share_of_atoms": 0.462, "formation_energy_eV_per_atom": -1.373, "structure_is_by_analogy": true}, {"formula": "Ru", "share_of_atoms": 0.019}], "energy_above_that_mixture_meV_per_atom": -5}, "measured": ["Measured at an unlisted temperature: a = 9.885 Å and c = 3.127 Å (Wilhelm and Hoppe, Zeitschrift für anorganische und allgemeine Chemie 438, 90, 1978; COD 1528205). The relaxed volume is 0.6% larger. In the measured cell, the relaxed fractional coordinates put every atom within 0.03 Å of its measured place.", "Measurements find no magnetic order (a Pauli paramagnet; quoted by Pautrat and Kobayashi, arXiv:1201.6474, 2012).", "Measured: volume 11.75 Å³/atom (diffraction).", "Measured: volume 11.72 Å³/atom (diffraction)."], "notes_on_the_results": {"notes": ["Through its 6 O, Ru shares edges with 4 Ru, and corners with 4 Ru (Ru–O–Ru 128°). That count leaves out K.", "The relaxed crystal is itself among the listed phases, one from the Materials Project, and the Materials Project or the COD lists a sample in its space group.", "A non-collinear magnetic order, of which none was calculated, is likely to be lower."]}, "run_times": {"relaxation_and_ground_state": ["The learned potential PET-MAD, first guess at the structure, which DFT may not use (13 atoms): 19 s on 4 vCPUs (AMD EPYC).", "r²SCAN single point, 4 runs (13 atoms): from 7 s (81 k-points, spin-polarised) to 16 s (192 k-points, spin-polarised, light settings) on 4 vCPUs (AMD EPYC), summing to 42 s.", "r²SCAN single point, 8 runs: from 7 s (13 atoms, 192 k-points, spin-polarised, light settings) to 24 s (13 atoms, 648 k-points, spin-polarised) on 16 vCPUs (AMD EPYC), summing to 1.8 min.", "r²SCAN relaxation, 5 runs: from 11 s (13 atoms, 324 k-points, 7 steps) to 2.2 min (26 atoms, 126 k-points, spin-polarised, 21 steps) on 16 vCPUs (AMD EPYC), summing to 3.5 min.", "r²SCAN single point, 2 runs (13 atoms, 192 k-points, spin-polarised, light settings): 39 s to 2.4 min each on 16 vCPUs (AMD EPYC).", "r²SCAN single point with band energies (13 atoms, 648 k-points, bands at 414 k-points, spin-polarised): 36 s on 16 vCPUs (AMD EPYC).", "Together these used 2.5 vCPU-hours."]}}